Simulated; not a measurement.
{"formula": "CsTbHgSe3", "space_group": "Cmcm", "property": "relaxed structure and formation energy", "method": {"name": "r²SCAN+rVV10", "program": "our DFT code"}, "notes": ["A learned potential took the relaxation's first steps, and DFT finished it. No distortion of lower symmetry was looked for, except any that an order of spins or orbitals brings, so the crystal may be unstable against one.", "The values with spin–orbit coupling rest on a further run, with no atom moved. All the others leave it out.", "The hull is built from a list of measured and predicted phases of these elements, in the same method. Most of those were relaxed by a learned potential and then loosely by DFT, which in a few left the potential's cell as it was.", "A label such as Se1 counts that element's sites, in the structure's order.", "Our list of phases has no other structure of this formula, so none was compared.", "Tb is calculated as trivalent, with its 4f electrons held in the core, so their moment and levels are left out. Its PAW file is pslibrary's, regenerated with an added f projector that was set by agreement with VASP.", "Holding 4f in the core leaves false steps in formation energy from one lanthanide to the next. The energy above the hull mostly cancels these steps. A frozen 4f shell overstates the lanthanides' contraction. In our r²SCAN tests against measured cells, insulators' volumes were typically 2% too large with Pr or Nd and 1 to 2% too small with Dy to Tm, against 0.5% too large with Y, La or Lu.", "The gap in r²SCAN+rVV10 is typically 20 to 30% too narrow, by our tests.", "With spin–orbit coupling a gap in r²SCAN+rVV10 is usually too narrow, so it needn't be nearer the real one than the gap without.", "Its values with spin–orbit coupling are our DFT code's without it, plus the changes that VASP finds in r²SCAN, since our DFT code can't add it with our PAW files that hold 4f electrons in the core."], "structure": {"cell": {"a": 4.243, "b": 15.829, "c": 11.039}, "sites": [["Cs", "4c", 0, 0.2562, 0.25], ["Tb", "4a", 0, 0, 0], ["Hg", "4c", 0, 0.5483, 0.25], ["Se", "4c", 0, 0.9397, 0.25], ["Se", "8f", 0, 0.3774, 0.5406]], "relaxed_in": "r²SCAN+rVV10", "before_relaxation": {"source": "a calculated one, made by putting other elements into a structure from the Materials Project or the Crystallography Open Database and relaxing it with the learned potential PET-OMat", "space_group": "Cmcm", "cell": {"a": 4.321, "b": 16.425, "c": 11.183}, "sites": [["Cs", "4c", 0, 0.2557, 0.25], ["Tb", "4a", 0, 0, 0], ["Hg", "4c", 0, 0.5448, 0.25], ["Se", "4c", 0, 0.9397, 0.25], ["Se", "8f", 0, 0.3821, 0.5413]]}}, "values": {"formation_energy_eV_per_atom": -1.468, "energy_above_hull_meV_per_atom": 0, "band_gap_eV": 1.81, "gap_is_direct": true, "least_direct_gap_eV": 1.81, "density_g_per_cm3": 6.53, "volume_Å3_per_atom": 30.89, "magnetic_order_without_4f_moments": "none", "formation_energy_with_spin_orbit_eV_per_atom": -1.467, "band_gap_with_spin_orbit_eV": 1.71, "least_direct_gap_with_spin_orbit_eV": 1.71, "dimensions_of_bonding": 3, "is_polar": false, "nearest_neighbours_Å": {"Hg–Se": 2.59, "Tb–Se": 2.91, "Cs–Se": 3.6}, "neighbours": {"Cs": "8 Se (2 at 3.60, 2 at 3.74 and 4 at 3.78 Å)", "Tb": "6 Se (4 at 2.91 and 2 at 2.92 Å) [TbSe₆ octahedron, angles 86 to 94°]", "Hg": "4 Se (2 at 2.59 and 2 at 2.73 Å) [HgSe₄ tetrahedron, angles 102 to 126°]", "Se1": "2 Hg at 2.73 Å, 2 Tb at 2.92 Å and 2 Cs at 3.60 Å", "Se2": "1 Hg at 2.59 Å, 2 Tb at 2.91 Å and 3 Cs (1 at 3.74 and 2 at 3.78 Å)"}, "shortest_distances_of_other_pairs_Å": {"Tb–Hg": 3.56, "Cs–Hg": 3.92}, "lowest_mixture_of_other_formulas": [{"formula": "Cs2Hg3Se4", "space_group": "Ibam", "share_of_atoms": 0.5, "formation_energy_eV_per_atom": -0.754, "structure_is_from": "the Materials Project"}, {"formula": "CsTb3Se5", "space_group": "Pnma", "share_of_atoms": 0.5, "formation_energy_eV_per_atom": -2.152, "structure_is_by_analogy": true}], "energy_above_that_mixture_meV_per_atom": -15}, "notes_on_the_results": {"notes": ["Through its 6 Se, Tb shares edges with 2 Tb and 4 Hg, and corners with 2 Tb (Tb–Se–Tb 142°). Through its 4 Se, Hg shares edges with 4 Tb, and corners with 2 Hg (Hg–Se–Hg 102°). That count leaves out Cs.", "The formation energy is relative to bcc Cs, hcp Tb (taken without spin, though weak 5d moments would lower that metal by about 20 meV per atom in r²SCAN with 4f frozen), solid Hg and trigonal Se.", "The relaxed crystal is itself among the listed phases, one built by analogy with a form of CsYHgSe₃.", "No moments survive from a start with parallel spins.", "The band gap is direct, at Γ.", "In VASP's r²SCAN, the gap with spin–orbit coupling is 1.74 eV, against 1.84 eV without it. Its band edges weren't searched for again with spin–orbit coupling, so its gap with that may be too wide."], "on_the_method": {"known_error": "On compounds with a large volume per atom in our tests, it missed measured formation enthalpies by 0.06 eV per atom and volumes by 1.7% on average. Its competing phases and elements may have used any of our builds. Put on one zero, their energies agreed within 0.13 meV per atom in nine of ten, but about one magnetic run in fifty ended in another state."}}, "run_times": {"relaxation_and_ground_state": ["The learned potential PET-OMat, first guess at the structure, which DFT may not use (12 atoms): 9 s on 4 vCPUs (AMD EPYC).", "Our DFT code, r²SCAN+rVV10 single point, 2 runs (12 atoms): 16 s (24 k-points, spin-polarised) and 22 s (120 k-points) on 4 vCPUs (Intel Xeon).", "Our DFT code, r²SCAN+rVV10 relaxation (12 atoms, 24 k-points, 6 steps): 28 s on 4 vCPUs (Intel Xeon).", "Our DFT code, r²SCAN+rVV10 single point with band energies (12 atoms, 24 k-points, bands at 49 k-points): 16 s on 16 vCPUs (Intel Xeon).", "Our DFT code, r²SCAN+rVV10 single point with band energies (12 atoms, 24 k-points, bands at 4 k-points): 12 s on 4 vCPUs (Intel Xeon)."]}}